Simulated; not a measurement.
{"film": "amorphous Ge₂As₃Se₅", "guest": "Y", "method": "Plane-wave PAW DFT in our DFT code, at Γ, in fixed periodic cells with one added atom of the guest. Many starts were proposed by a learned potential, and r²SCAN found every structure here, with a cutoff of 330 eV, coarse grids and a held total spin. Energies are single points at those structures, with a free spin and the program's search for lower electronic states, in r²SCAN, r²SCAN+rVV10 and PBEsol at 570 eV, and in HSE06 and DD-PBE0 at 510 eV. (The cutoffs are smooth, and the program's warnings quote their upper ends, 10% higher.) Another method may prefer another site, spin or path than r²SCAN's. DD-PBE0 is PBE0 with 1/ε∞ of exact exchange, here 0.14. A full shell with a wide gap was tested for a magnetic state only in r²SCAN. There is no spin–orbit coupling, and no thermal or zero-point term. A cell's highest filled and lowest empty Kohn–Sham levels are given where they lie at the guest, shifted for its images, which can put them outside the gap.", "cells": "The film is modelled by 6 periodic cells, with no surface, which were chosen from 10 for a low energy and a wide gap. First a learned NEP potential quenched them from the melt at a median rate of about 0.5 K/ps under 0.3 GPa, and the learned PET-MAD-S 1.6 annealed those. r²SCAN, in an earlier build of our DFT code, then aged each by keeping whichever of over 100 local disturbances lowered it, and r²SCAN+rVV10 relaxed it to zero stress. This record uses 2 of them.", "check_against_measurements": "We found no measured energy of solution or charge level to check these against. In As₂Se₃, cells with Cu, Ag or Au are stablest at −1 at mid-gap, while tracers of all three drift as about +1 in the real glass. In HSE06, +1 lies under 0.1 eV higher (4% of the gap or less). The guest's Bader charge is nearly the same at both, so the glass holds the two further electrons. Ten ions' bonds in silica, two silicate glasses and As₂Se₃ were a mean of 3.7% from those in X-ray absorption, and mostly too long, which missed our mark of 3%. The measured ions have compensating charges nearby, which these lack, and six are in a glass of another composition.", "known_errors": "Cells scatter by a median 0.14 eV, and in 10 trials another seed's first search moved the stablest energy by a mean of 0.15 eV (each about 6% of a typical one), and at worst by 0.65 eV. In cells four times as large, 9 energies at charge +1 moved by a mean of 0.02 eV (about 1%), 16 at +2 by 0.10 eV (2%), and 10 at higher charges by 0.25 eV (5%), and at worst by 0.53 eV. About a tenth of charged sites have a potential that is centred away from the guest, and can be further off. VASP's r²SCAN, at the same structures, differed from 21 energies of solution by a mean of 0.04 eV (1.5%). A search twice as hard found a site over 0.1 eV lower for 16 of 81 charges, and ended that much higher for 3. Real films have rarer and deeper sites, and other defects, than a few small cells do, and their density may differ.", "film_alone": {"atoms_in_a_cell": {"As": 30, "Ge": 20, "Se": 50}, "density_g_per_cm3": 4.48, "r²SCAN_permittivity_at_Γ_as_a_median_of_three_cells": {"static": 9.21, "optical": 6.99}, "gap_at_Γ_eV": {"r²SCAN": 1.32, "r²SCAN+rVV10": 1.31, "PBEsol": 1.06, "HSE06": 1.78, "DD-PBE0": 1.85}, "flaws_summed_over_these_cells": {"As with 4 bonds": 1, "Ge with 3 bonds": 2, "Ge with 2 bonds": 2, "Se with 3 bonds": 3, "Se with 1 bonds": 2}}, "definitions": "An energy of solution is that of moving one atom from its own crystal (hcp Y, relaxed in each semilocal method on a dense mesh), or from the vacuum, to the lowest site found in a cell. Any electrons go to or from the middle of that method's gap. A real contact sets another Fermi level, and each eV higher adds the charge × 1 eV, so a negative energy needn't mean that the metal dissolves. A charge is the whole cell's, and needn't be the guest's oxidation state. Its images are corrected by Kumagai and Oba's scheme. Charges from 0 to +3 were tried. A learned potential relaxed over 100 starts in a cell, in its voids and its bonds, and at each charge r²SCAN relaxed the lowest few and some others. The guest replaces no atom, so a slow reaction with the film could end lower. A charge has values only if r²SCAN leaves no loose electron, hole or spin in the film in at least half of the cells, though the film's own bonds may take up or give a pair of electrons. A level under 0 or over the gap lies in a band. Two of the film's atoms count as bonded up to 0.33 Å over their covalent radii's sum, unless both are Si, Ge, B or P and they share two or more N, O or C neighbours. A bond is listed as broken or made only if their distance also changes by over 0.5 Å, and a metal's contacts with metals, Si or Ge aren't listed.", "stablest_charge_at_mid-gap": {"r²SCAN": "+1", "r²SCAN+rVV10": "+1", "PBEsol": "+1", "HSE06": "+1", "DD-PBE0": "+1"}, "its_mean_energy_of_solution_eV": {"from_its_crystal": {"r²SCAN": -4.1, "r²SCAN+rVV10": -4.25, "PBEsol": -3.88}, "from_the_free_atom": {"r²SCAN": -8.21, "r²SCAN+rVV10": -8.59, "PBEsol": -8.49, "HSE06": -8.05, "DD-PBE0": -7.89}}, "references'_moments_μB": {"the_free_atom": 1.0, "an_atom_of_its_crystal": {"r²SCAN": 0.7, "r²SCAN+rVV10": 0.6, "PBEsol": 0.0}}, "mean_charge_levels_over_the_valence_edge_eV": {"r²SCAN": {"+3/+2": -0.31, "+2/+1": -0.19}, "r²SCAN+rVV10": {"+3/+2": -0.31, "+2/+1": -0.2}, "PBEsol": {"+3/+2": -0.34, "+2/+1": -0.24}, "HSE06": {"+3/+1": -0.02}, "DD-PBE0": {"+3/+2": 0.03, "+2/+1": 0.04}}, "methods_agree_on": {"the_stablest_charge": true, "the_sign_from_its_crystal": true, "the_sign_from_the_free_atom": true}, "by_charge": {"+1": {"mean_from_its_crystal_eV": {"r²SCAN": -4.1, "r²SCAN+rVV10": -4.25, "PBEsol": -3.88}, "mean_from_the_free_atom_eV": {"r²SCAN": -8.21, "r²SCAN+rVV10": -8.59, "PBEsol": -8.49, "HSE06": -8.05, "DD-PBE0": -7.89}, "r²SCAN_lowest_sites": {"cell 1": {"from_its_crystal_eV": -3.47, "charge_correction_in_that_eV": 0.17, "film's_bonds_changed": {"broken": {"As–Se": 1, "Ge–Se": 1}, "made": {"As–Se": 1, "Ge–Se": 1}}, "neighbours_Å": "Se 2.84, Se 2.89, Se 3.01, As 3.03, Se 3.10, As 3.11, Se 3.14, Se 3.16", "guest's_Bader_charge_e": 1.9, "cell's_moment_μB": 0, "atoms_within_3.6_Å_of_the_guest_xyz": "Se -2.81 0.42 -0.09; Se 1.44 -1.19 2.20; Se -1.39 -2.66 0.24; As -0.63 1.63 2.48; Se 2.42 1.28 -1.46; As 0.64 2.90 -0.91; Se -0.79 -0.68 -2.96; Se 2.12 -2.06 -1.11"}, "cell 2": {"from_its_crystal_eV": -4.72, "charge_correction_in_that_eV": 0.11, "film's_bonds_changed": {"broken": {"As–Se": 4, "As–As": 1, "Ge–Se": 2, "Se–Se": 1}, "made": {"As–Se": 4, "As–As": 1, "Ge–Se": 2}}, "neighbours_Å": "Se 2.75, Se 2.87, Se 2.89, Se 2.89, Se 2.92, Se 2.95, Se 3.68", "guest's_Bader_charge_e": 1.95, "cell's_moment_μB": 0, "atoms_within_3.6_Å_of_the_guest_xyz": "Se 1.32 2.42 -0.14; Se 1.33 -1.45 -2.09; Se -2.08 -1.99 0.22; Se 1.57 -1.95 1.44; Se -1.37 1.09 -2.34; Se -0.90 0.64 2.74; As 0.52 2.68 -2.33"}}}, "+2": {"mean_from_its_crystal_eV": {"r²SCAN": -3.24, "r²SCAN+rVV10": -3.4, "PBEsol": -3.11}, "mean_from_the_free_atom_eV": {"r²SCAN": -7.35, "r²SCAN+rVV10": -7.74, "PBEsol": -7.72, "HSE06": -7.12, "DD-PBE0": -7.01}, "r²SCAN_lowest_sites": {"cell 1": {"from_its_crystal_eV": -2.72, "charge_correction_in_that_eV": 0.59, "film's_bonds_changed": {"broken": {"As–Se": 1, "Ge–Se": 1}, "made": {"As–Se": 1, "Ge–Se": 1}}, "neighbours_Å": "Se 2.83, Se 2.89, Se 3.01, Se 3.01, Se 3.03, Se 3.04, As 3.08, As 3.35", "guest's_Bader_charge_e": 1.93, "cell's_moment_μB": 1.0, "guest's_Hirshfeld_moment_μB": 0.04, "lowest_empty_level": {"over_the_film's_valence_edge_eV": 0.0, "share_on_the_guest": 0.05}, "atoms_within_3.6_Å_of_the_guest_xyz": "Se -2.78 0.51 0.23; Se 1.16 -1.08 2.41; Se -1.00 -0.75 -2.74; Se 2.34 1.34 -1.35; Se -1.50 -2.61 0.37; Se 2.03 -2.06 -0.94; As 0.56 2.94 -0.73; As -0.87 1.69 2.76"}, "cell 2": {"from_its_crystal_eV": -3.76, "charge_correction_in_that_eV": 0.32, "film's_bonds_changed": {"broken": {"As–Se": 4, "As–As": 1, "Ge–Se": 2, "Se–Se": 1}, "made": {"As–Se": 4, "As–As": 1, "Ge–Se": 2}}, "neighbours_Å": "Se 2.76, Se 2.87, Se 2.89, Se 2.89, Se 2.93, Se 2.95", "guest's_Bader_charge_e": 1.96, "cell's_moment_μB": 1.0, "atoms_within_3.6_Å_of_the_guest_xyz": "Se 1.23 2.46 -0.17; Se 1.28 -1.48 -2.10; Se -2.09 -1.98 0.22; Se 1.53 -1.94 1.50; Se -1.44 1.06 -2.32; Se -0.96 0.69 2.71; As 0.42 2.69 -2.35"}}}, "+3": {"mean_from_its_crystal_eV": {"r²SCAN": -2.28, "r²SCAN+rVV10": -2.44, "PBEsol": -2.24}, "mean_from_the_free_atom_eV": {"r²SCAN": -6.39, "r²SCAN+rVV10": -6.77, "PBEsol": -6.85, "HSE06": -6.22, "DD-PBE0": -6.12}, "r²SCAN_lowest_sites": {"cell 1": {"from_its_crystal_eV": -2.48, "charge_correction_in_that_eV": 1.23, "film's_bonds_changed": "none", "neighbours_Å": "Se 2.76, Se 2.89, Se 2.94, Se 2.97, Ge 3.10, Se 3.11, Se 3.11", "guest's_Bader_charge_e": 1.93, "cell's_moment_μB": 0, "atoms_within_3.6_Å_of_the_guest_xyz": "Se 0.68 2.56 0.77; Se 2.12 -1.65 1.05; Se -1.46 1.15 -2.29; Se 1.84 0.89 -2.15; Ge -2.23 0.75 2.02; Se 0.13 0.10 3.10; Se -2.56 -1.66 -0.62"}, "cell 2": {"from_its_crystal_eV": -2.07, "charge_correction_in_that_eV": 1.27, "film's_bonds_changed": {"broken": {"As–As": 1, "Ge–Se": 2}, "made": {"As–Se": 1, "As–Ge": 1, "Ge–Se": 1}}, "neighbours_Å": "Se 2.67, Se 2.93, Ge 3.00, Se 3.03, Se 3.03, As 3.11, Se 3.20, As 3.30", "guest's_Bader_charge_e": 1.87, "cell's_moment_μB": 0, "atoms_within_3.6_Å_of_the_guest_xyz": "Se -0.94 2.48 -0.24; Se -1.98 -2.02 0.74; Ge 2.79 0.96 0.56; Se 1.20 -2.61 -0.95; Se 1.49 0.98 -2.46; As -1.46 -0.86 -2.61; Se 0.42 -1.03 3.00; As -1.90 -0.52 2.65; As -1.76 2.07 1.91"}}}}, "charges_with_no_value": {"0": "In r²SCAN much of the spin lies in the film, away from the guest, in most or all of the cells."}, "doubts": ["Some of these results are doubtful; see the notes after them."], "notes_on_the_results": {"doubts": ["At charge +1 in cell 1, the guest binds to or undoes a flaw of the cell's own (As with 4 bonds, Ge with 2 bonds, Se with 1 bonds), which may hold some of the charge, and may be rarer in a real film.", "At charge +1 in cell 1, the film ends 0.21 eV lower in r²SCAN once the guest is taken out again, and that gain isn't counted.", "At charge +1 in cell 2, the guest binds to or undoes a flaw of the cell's own (Ge with 3 bonds, Se with 1 bonds, Se with 3 bonds), which may hold some of the charge, and may be rarer in a real film.", "At charge +2 in cell 1, the guest binds to or undoes a flaw of the cell's own (As with 4 bonds, Ge with 2 bonds, Se with 1 bonds), which may hold some of the charge, and may be rarer in a real film.", "At charge +2 in cell 1, the film ends 0.21 eV lower in r²SCAN once the guest is taken out again, and that gain isn't counted.", "At charge +2 in cell 2, in r²SCAN, r²SCAN+rVV10, PBEsol, HSE06 and DD-PBE0, a hole lies in the film, or in a new bond between its anions.", "At charge +2 in cell 2, the program questions the state or energy in r²SCAN, r²SCAN+rVV10 and PBEsol (unconfirmed_state).", "At charge +2 in cell 2, the guest binds to or undoes a flaw of the cell's own (Ge with 3 bonds, Se with 1 bonds, Se with 3 bonds), which may hold some of the charge, and may be rarer in a real film.", "At charge +3 in cell 1, the guest binds to or undoes a flaw of the cell's own (Ge with 3 bonds, Se with 1 bonds), which may hold some of the charge, and may be rarer in a real film.", "At charge +3 in cell 2, the guest binds to or undoes a flaw of the cell's own (Ge with 3 bonds, Se with 1 bonds, Se with 3 bonds), which may hold some of the charge, and may be rarer in a real film."]}, "run_times": ["the guest's starting places, by geometry alone, 2 runs: 6 to 11 s each on 4 vCPUs (AMD EPYC 9755).", "relaxations with a learned potential, and not DFT, 16 runs (101 atoms): 3 to 19 s each on one shared H100.", "relaxations at each charge, in r²SCAN at the searches' cutoff, in our DFT code, 2 runs (101 atoms): 154 to 175 s each on one H100.", "single points in r²SCAN, then r²SCAN+rVV10, then PBEsol, with the search for lower states, in our DFT code, 8 runs (100 to 101 atoms): 223 to 1,266 s each on 8 vCPUs (AMD EPYC, AMD EPYC 9755, Intel Xeon).", "single points in HSE06, then DD-PBE0, with the search for lower states, in our DFT code, 2 runs (100 atoms): 1,172 to 3,849 s each on 16 vCPUs (AMD EPYC, Intel Xeon).", "single points in HSE06, then DD-PBE0, with the search for lower states, in our DFT code, 6 runs (101 atoms): 37 to 85 s each on one H100.", "relaxations of the film with the guest taken out, in r²SCAN at the searches' cutoff, in our DFT code, 2 runs (100 atoms): 746 to 1,415 s each on 4 vCPUs (AMD EPYC 9755).", "single points in r²SCAN, with the search for lower states, in our DFT code, 2 runs (100 atoms): 342 to 366 s each on 8 vCPUs (AMD EPYC 9755).", "relaxations at each charge, in r²SCAN at the searches' cutoff, in our DFT code (101 atoms): 1,582 s on 4 vCPUs (AMD EPYC 9755).", "the free atom in r²SCAN, in our DFT code (1 atoms): 145 s on 8 vCPUs (AMD EPYC).", "the free atom in r²SCAN+rVV10, in our DFT code (1 atoms): 207 s on 8 vCPUs (AMD EPYC).", "the free atom in PBEsol, in our DFT code (1 atoms): 84 s on 8 vCPUs (AMD EPYC).", "the free atom in HSE06, in our DFT code (1 atoms): 171 s on 8 vCPUs (AMD EPYC).", "the free atom in DD-PBE0, in our DFT code (1 atoms): 158 s on 8 vCPUs (AMD EPYC 9755).", "the guest's own crystal, relaxed in r²SCAN, in our DFT code (2 atoms): 64 s on 8 vCPUs (AMD EPYC).", "the guest's own crystal, relaxed in r²SCAN+rVV10, in our DFT code (2 atoms): 63 s on 8 vCPUs (AMD EPYC).", "the guest's own crystal, relaxed in PBEsol, in our DFT code (2 atoms): 26 s on 8 vCPUs (AMD EPYC)."]}